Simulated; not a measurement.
{"formula": "Sc3RuIr2", "space_group": "P-3m1", "property": "Mössbauer parameters", "of": {"nucleus": "193Ir"}, "method": {"name": "r²SCAN", "program": "dft", "known_error": "These runs use's own PAW data, which differ from the ground state's."}, "notes": ["Spin–orbit coupling is left out, which can move the gradients at and beside Ir. In our tests it moved some heavy elements' by next to nothing, and Bi's in Bi₂Se₃ by over half."], "caution": "Some of these results are doubtful; see the notes after them.", "values": {"sites": {"Ir1": {"isomer_shift_mm_per_s": 1.36, "quadrupole_splitting_mm_per_s": 0.11, "Vzz_1e21_V_per_m2": 0.74, "asymmetry": 0, "Vzz_axis": "along c (towards a neighbouring Sc)"}, "Ir2": {"isomer_shift_mm_per_s": 1.18, "quadrupole_splitting_mm_per_s": -0.06, "Vzz_1e21_V_per_m2": -0.38, "asymmetry": 0, "Vzz_axis": "along c (towards a neighbouring Sc)"}, "Ir3": {"isomer_shift_mm_per_s": 1.25, "quadrupole_splitting_mm_per_s": -0.04, "Vzz_1e21_V_per_m2": -0.25, "asymmetry": 0, "Vzz_axis": "along c (towards a neighbouring Sc)"}}, "mean_isomer_shift_mm_per_s": 1.26}, "structure": {"cell": {"a": 4.53, "c": 11.09}, "sites": [["Sc", "2c", 0, 0, 0.2482], ["Sc", "2d", "1/3", "2/3", 0.0829], ["Sc", "2d", "1/3", "2/3", 0.5848], ["Ru", "2d", "1/3", "2/3", 0.8325], ["Ir", "1a", 0, 0, 0], ["Ir", "1b", 0, 0, 0.5], ["Ir", "2d", "1/3", "2/3", 0.3336]], "relaxed_in": "r²SCAN", "starting_structure": "a calculated one from the Alexandria database"}, "ground_state": {"method": "r²SCAN", "program": "dft", "energy_above_hull_meV_per_atom": 0, "magnetic_order": "none"}, "notes_on_the_results": {"notes": ["The parameters are for atoms at rest. Velocities are for the γ ray of 73 keV. The splitting has the sign of eQVzz, for the ground level's tabulated quadrupole moment Q of +751 mb (Stone, IAEA, INDC(NDS)-0833, 2021). A site's number counts its element's sites in the structure's order.", "At Ir1, a coarser mesh of k-points changes the quadrupole splitting by 0.02 mm/s.", "At Ir3, a coarser mesh of k-points changes the quadrupole splitting by 0.01 mm/s.", "By Löwdin's projections in the DFT code, Ir1's d orbitals hold 8.11 electrons, and dxy + dx²−y² − (dxz + dyz)/2 − dz² is +0.01, with z along the axis of Vzz; Ir2's d orbitals hold 8.14 electrons, and dxy + dx²−y² − (dxz + dyz)/2 − dz² is 0.00, with z along the axis of Vzz; Ir3's d orbitals hold 8.13 electrons, and dxy + dx²−y² − (dxz + dyz)/2 − dz² is 0.00, with z along the axis of Vzz. These counts move charge from anions to cations, so they compare only between sites with like neighbours, and to about 0.03 electron. A positive imbalance makes Vzz more positive, but uneven p orbitals, which aren't counted, often outweigh it.", "The isomer shift is against Ir metal, from the density at the nucleus by a straight line that is fitted to the measured shifts of 7 sites. So few sites make the known error itself unsure, and five of them are complex ions, which we calculated in salts of our own choice."]}, "run_times": {"this_property": ["r²SCAN single point with electric field gradients (12 atoms, 1,125 k-points): 76 s on 4 vCPUs (Intel Xeon).", "r²SCAN single point with electric field gradients on a coarser k-mesh as a check (12 atoms, 605 k-points): 2.0 min on 4 vCPUs (Intel Xeon).", "r²SCAN single point (12 atoms, 605 k-points): 35 s on 4 vCPUs (AMD EPYC).", "Together these used 15 vCPU-minutes."]}}